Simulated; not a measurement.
{"formula": "RbClO3", "space_group": "R3m", "property": "relaxed structure and ground state", "method": {"name": "PBE+D3", "program": "dft", "in_general": "The crystal is relaxed with density functional theory in a plane-wave PAW code, using PBE+D3, with spin. That is PBE, a GGA functional, with the D3(BJ) correction for dispersion forces. DFT starts from a learned potential's guess (PET-MAD or PET-OMat) where that lies near the starting structure, and from the starting structure too where the guess goes far. A few collinear magnetic orders are tried wherever a moment survives, and the relaxation keeps the starting symmetry unless such an order lowers it. All this is at 0 K, for perfectly ordered crystals, without zero-point energy, spin–orbit coupling or a Hubbard U."}, "values": {"volume_Å3_per_atom": 18.0, "density_g_per_cm3": 3.12, "formation_energy_eV_per_atom": -0.823, "band_gap_eV": 5.14, "least_direct_gap_eV": 5.14, "magnetic_order": "none"}, "structure": {"cell": {"a": 6.087, "c": 8.414}, "sites": [["Rb", "3a", 0, 0, 0], ["Cl", "3a", 0, 0, 0.473], ["O", "9b", 0.1328, 0.8672, 0.405]], "relaxed_in": "PBE+D3", "starting_structure": "a measured one from the Crystallography Open Database", "before_relaxation": {"space_group": "R3m", "cell": {"a": 6.092, "c": 8.173}, "sites": [["Rb", "3a", 0, 0, 0], ["Cl", "3a", 0, 0, 0.4668], ["O", "9b", 0.1296, 0.8704, 0.3981]]}}, "measured": ["Measured at an unlisted temperature: a = 6.092 Å and c = 8.173 Å (Brunton, Materials Research Bulletin 8, 791, 1973; COD 1524107). The relaxed volume is 2.8% larger. In the measured cell, the relaxed fractional coordinates put every atom within 0.05 Å of its measured place."], "notes_on_the_results": {"notes": ["Relaxed RbClO₃: space group R3m, 5 atoms in the primitive cell, 18.00 Å³ per atom, 3.12 g/cm³", "Neighbours: Rb has 12 O (3 at 3.05, 6 at 3.12 and 3 at 3.68 Å) [distorted RbO₁₂ cuboctahedron]. Cl has 3 O at 1.51 Å. O has 1 Cl at 1.51 Å and 4 Rb (1 at 3.05, 2 at 3.12 and 1 at 3.68 Å). The shortest Rb–Cl distance is 3.71 Å.", "Formation energy: −0.823 eV per atom, from bcc Rb (space group Im-3m), Cl₂ molecules and O₂ molecules.", "Magnetism: no moments survive from a start with parallel spins.", "Band gap (PBE+D3): 5.14 eV, direct, at the zone-boundary point k = (0, 0, 1.5). Here k is in the reciprocal axes of the conventional cell."]}, "run_times": {"this_calculation": ["PBE+D3 single point, 2 runs (5 atoms): 5 s (108 k-points, spin-polarised) and 7 s (500 k-points) on 4 vCPUs (Intel Xeon).", "PBE+D3 relaxation (5 atoms, 108 k-points, 7 steps): 6 s on 4 vCPUs (Intel Xeon).", "PBE+D3 single point with band energies, 2 runs (5 atoms, 108 k-points): 4 s (bands at 14 k-points) and 9 s (bands at 102 k-points) on 4 vCPUs (Intel Xeon).", "s-dftd3, D3 dispersion energies at several volumes (5 atoms): 1 s on 4 vCPUs (Intel Xeon).", "Together these used 2.1 vCPU-minutes."]}}